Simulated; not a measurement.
{"formula": "HgZr(AsO4)2", "space_group": "C2/m", "property": "effective masses", "method": {"name": "r²SCAN without spin–orbit coupling or phonons, as the bare bands' conductivity masses, averaged over each edge's carriers at 300 K", "program": "The DFT code and BoltzTraP2 26.3.1", "known_error": "In our tests against HSE06 with spin–orbit coupling, r²SCAN's mean masses were 8% off for the electrons of 12 semiconductors and 13% off for the holes of nine, which were mostly too light."}, "notes": ["A carrier's mass is the harmonic mean over directions.", "The distance to the next band is the least at one k-point, among the states within 0.1 eV of the edge.", "Coordinates of k are in the reciprocal axes of the conventional cell.", "The remaining notes are on the crystal's structure and ground state.", "The gap in r²SCAN is typically 20 to 30% too narrow, by our tests."], "structure": {"cell": {"a": 8.936, "b": 5.674, "c": 7.616, "beta": 99.95}, "sites": [["Hg", "2a", 0, 0, 0], ["Zr", "2c", 0, 0, 0.5], ["As", "4i", 0.3253, 0, 0.2772], ["O", "4i", 0.2105, 0, 0.4292], ["O", "4i", 0.2292, 0, 0.0656], ["O", "8j", 0.0629, 0.259, 0.6964]], "relaxed_in": "r²SCAN", "starting_structure": "a calculated one, made by putting other elements into a structure from the Materials Project or the Crystallography Open Database and relaxing it with the learned potential PET-OMat"}, "values": {"electron_mass_mₑ": 0.67, "electron_masses_by_direction_mₑ": {"at 9° from [101]": 0.49, "along b": 0.75, "at 18° from [10−1]": 0.92}, "electron_density_of_states_mass_mₑ": 0.67, "effective_density_of_conduction_states_at_300_K_per_cm3": 1.4e+19, "conduction_bottom_at": "Γ", "distance_to_the_next_conduction_band_eV": 1.41, "hole_mass_mₑ": 2.9, "hole_masses_by_direction_mₑ": {"along b": 2.1, "at 9° from the normal to the bc plane": 2.2, "at 9° from c": 7.3}, "hole_density_of_states_mass_mₑ": 3.0, "effective_density_of_valence_states_at_300_K_per_cm3": 1.3e+20, "valence_top_at": "zone-boundary point k = (1, 0, 0)", "distance_to_the_next_valence_band_eV": 0.27}, "ground_state": {"method": "r²SCAN", "program": "dft", "energy_above_hull_meV_per_atom": 0, "magnetic_order": "none"}, "run_times": {"this_property": ["r²SCAN single point with band energies (12 atoms, 48 k-points, bands at 86 k-points): 16 s on 4 vCPUs (Intel Xeon).", "r²SCAN single point with band energies, 4 runs (12 atoms, 48 k-points): from 8 s (bands at 153 k-points) to 16 s (bands at 320 k-points) on 16 vCPUs, summing to 46 s.", "BoltzTraP2, band interpolation and Boltzmann transport (12 atoms, 4 bands, 500 irreducible k-points): 7 s on 4 vCPUs (Intel Xeon).", "Together these used 14 vCPU-minutes."]}}